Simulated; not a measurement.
{"formula": "TaMo3BeB3", "space_group": "Amm2", "property": "optical response and colour of a metal", "method": {"name": "r²SCAN", "program": "dft", "known_error": "In our tests on 21 metals, its reflectance near 633 nm missed the measured one by 4 percentage points in the median, but by 19 to 28 in copper, TiN and AuAl₂, and in an earlier test by 38 in VN."}, "notes": ["The spectrum is that of independent particles, without local fields or spin–orbit coupling. The free electrons' damping isn't calculated, but taken as 0.1 eV. The transitions between bands are smeared by 0.1 eV, and their lifetimes, which would smooth peaks and dips, are left out.", "A reflectance is a flat surface's at normal incidence, and the colour is that of its mirror reflection in daylight. They and ε are means over polarisations. The film is free-standing and has that mean ε, and the sunlight is AM1.5G. The sphere is far smaller than the wavelength, and a value for a range is a mean over photon energy.", "The lowest plasmon is taken as the first energy at which ε₁ rises through zero with an ε₂ under 2, or under 5 if that zero is sharp."], "values": {"unscreened_plasma_energy_of_free_electrons_eV": 5.37, "least_unscreened_plasma_energy_over_polarisations_eV": 4.79, "polarisation_of_plasmon_and_onset": "along c", "lowest_plasmon_eV": null, "interband_onset_eV": null, "reflectance_percent": {"450 nm": 47, "550 nm": 50, "633 nm": 51, "650 nm": 51}, "permittivity_at_633_nm": {"ε1": 1.9, "ε2": 19}, "interband_ε2": {"0.5 eV": 62, "0.75 eV": 43, "1 eV": 30, "1.25 eV": 26, "1.5 eV": 22, "2 eV": 19, "3 eV": 15, "5 eV": 16}, "colour_CIELAB": {"L*": 76, "a*": 0, "b*": 3, "C*": 3}, "sunlight_absorbed_by_an_opaque_piece_percent": 41, "daylight_through_a_10_nm_film_percent": 25, "width_of_hyperbolic_range_eV": 0.0, "absorption_of_a_small_sphere_in_water_um2_per_um3": {"400 to 700 nm": 13, "700 to 1350 nm": 5.6}, "mean_interband_ε2_from_800_to_2500_nm": 34}, "structure": {"cell": {"a": 6.3, "b": 3.193, "c": 8.575}, "sites": [["Ta", "2a", 0, 0, 0], ["Mo", "2b", 0.5, 0, 0.0043], ["Mo", "4c", 0.245, 0, 0.2952], ["Be", "2b", 0.5, 0, 0.7148], ["B", "2a", 0, 0, 0.7083], ["B", "4c", 0.2478, 0, 0.5867]], "relaxed_in": "r²SCAN", "starting_structure": "a calculated one, made by putting other elements into a structure from the Materials Project or the Crystallography Open Database and relaxing it with the learned potential PET-OMat"}, "ground_state": {"method": "r²SCAN", "program": "dft", "energy_above_hull_meV_per_atom": 0, "magnetic_order": "none"}, "notes_on_the_results": {"notes": ["The free electrons' plasma energy is 5.37 eV (5.5 along a, 4.8 along b and 5.8 along c). The plasmon is given for light polarised along c, where the crystal conducts best. That polarisation's ε₁ first rises through zero at 1.79 eV, but with an ε₂ of 14 that is too damped to count as a plasmon. That polarisation has no plasmon up to 24 eV.", "Up to 8 eV, the mean ε₂ of the transitions between bands has a local peak of 18 at 4.7 eV. For light polarised along c, the ε₂ of the transitions between bands is already over 1 at 0.3 eV, the lowest energy that is looked at, so no onset is given.", "At 633 nm, by axis, ε is −0.46 + 20i along a, 2.6 + 23i along b and 3.5 + 15i along c. Depending on the polarisation, it reflects 54% along a, 54% along b and 45% along c, a contrast of 9 points.", "The absorption of a small sphere of it in water has no strong, clear peak between 0.5 and 5 eV, but rises to 33 μm² per μm³ by 5 eV. The sphere's plasmon needs ε₁ near −3.5 and a small ε₂.", "From 1.41 eV to 2.41 eV, ε₁ is negative for one polarisation and positive for another, and that is the widest of several such stretches. But to count as hyperbolic it has to be larger in size than ε₂ in both, and no such range is 0.05 eV wide. Within that stretch it comes nearest at 1.60 eV, where ε is −3.8 + 24i along a, 4.6 + 25i along b and −5.3 + 16i along c."]}, "run_times": {"this_property": ["r²SCAN single point with independent-particle optics (8 atoms, 750 k-points, 85 bands, k·p interpolation between the k-points): 44 s on 4 vCPUs (AMD EPYC)."]}}